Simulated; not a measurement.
{"formula": "SrRh4In2Ge4", "space_group": "I-42m", "property": "relaxed structure and formation energy", "method": {"name": "r²SCAN", "program": "dft", "known_error": "On alloys and other crystals with few anions or none in our tests, it missed measured formation enthalpies by 0.05 eV per atom and volumes by 1.5% on average. Its competing phases and elements may have used any of our builds. Put on one zero, their energies agreed within 0.13 meV per atom in nine of ten, but about one magnetic run in fifty ended in another state."}, "notes": ["A learned potential took the relaxation's first steps, and DFT finished it. No distortion of lower symmetry was looked for, except any that an order of spins or orbitals brings, so the crystal may be unstable against one.", "The hull is built from a list of measured and predicted phases of these elements, in the same method. Most of those were relaxed by a learned potential and then loosely by DFT, which in a few left the potential's cell as it was.", "In our tests the cohesive energies of 22 transition metals missed by 0.4 eV per atom on average, and a compound carries its elements' errors in proportion.", "The states at the Fermi level are averaged over about 0.1 eV.", "The formation energy is relative to fcc Sr (ferromagnetic in r²SCAN, unlike the real metal; the moments lower that metal by about 8 meV per Sr atom), fcc Rh, tetragonal In and diamond Ge.", "Our list of phases has no other structure of this formula, so none was compared."], "values": {"formation_energy_eV_per_atom": -0.62, "energy_above_hull_meV_per_atom": 3, "cohesive_energy_eV_per_atom": 4.61, "band_gap_eV": 0.0, "states_at_fermi_level_per_eV_per_atom": 0.17, "unenhanced_sommerfeld_coefficient_mJ_per_K2_per_mol_of_atoms": 0.4, "density_g_per_cm3": 8.09, "volume_Å3_per_atom": 19.01, "magnetic_order": "none", "dimensions_of_bonding": 3, "is_polar": false, "nearest_neighbours_Å": {"Rh–Ge": 2.38, "Rh–In": 2.76, "Sr–Ge": 3.23}, "neighbours": {"Sr": "8 Ge (4 at 3.23 and 4 at 3.53 Å), 4 In at 3.46 Å and 4 Rh at 3.48 Å", "Rh": "4 Ge (1 at 2.38, 2 at 2.49 and 1 at 2.58 Å), 2 In at 2.76 Å, 3 Rh (2 at 2.82 and 1 at 3.08 Å) and 1 Sr at 3.48 Å", "In": "4 Rh at 2.76 Å, 4 Ge at 3.04 Å and 2 Sr at 3.46 Å", "Ge": "4 Rh (1 at 2.38, 2 at 2.49 and 1 at 2.58 Å), 2 In at 3.04 Å and 2 Sr at 3.23 and 3.53 Å"}, "shortest_distances_of_other_pairs_Å": {"Ge–Ge": 3.59}, "lowest_mixture_of_other_formulas": [{"formula": "SrRh2Ge2", "space_group": "I4/mmm", "share_of_atoms": 0.455, "formation_energy_eV_per_atom": -0.85, "structure_is_from": "the Materials Project"}, {"formula": "Rh3In3Ge4", "space_group": "Im-3m", "share_of_atoms": 0.303, "formation_energy_eV_per_atom": -0.402, "structure_is_from": "our own calculations"}, {"formula": "RhGe", "space_group": "Pnma", "share_of_atoms": 0.121, "formation_energy_eV_per_atom": -0.558, "structure_is_from": "the Materials Project"}, {"formula": "RhIn3", "space_group": "P4_2/mnm", "share_of_atoms": 0.121, "formation_energy_eV_per_atom": -0.392, "structure_is_from": "the Materials Project"}], "energy_above_that_mixture_meV_per_atom": 3}, "structure": {"cell": {"a": 6.929, "c": 8.712}, "sites": [["Sr", "2a", 0, 0, 0], ["Rh", "8i", 0.1569, 0.1569, 0.3974], ["In", "4c", 0, 0.5, 0], ["Ge", "8i", 0.1834, 0.1834, 0.6923]], "relaxed_in": "r²SCAN", "before_relaxation": {"source": "a calculated one, made by putting other elements into a structure from the Materials Project or the Crystallography Open Database and relaxing it with the learned potential PET-OMat", "space_group": "I-42m", "cell": {"a": 7.01, "c": 8.752}, "sites": [["Sr", "2a", 0, 0, 0], ["Rh", "8i", 0.16, 0.16, 0.3987], ["In", "4c", 0, 0.5, 0], ["Ge", "8i", 0.1817, 0.1817, 0.6913]]}}, "notes_on_the_results": {"notes": ["No lower state came from starting with parallel spins.", "It has no gap, as the valence and conduction bands overlap, by at least 0.27 eV."]}, "run_times": {"relaxation_and_ground_state": ["The learned potential PET-MAD, first guess at the structure, which DFT may not use (11 atoms): 10 s on 4 vCPUs (Intel Xeon).", "r²SCAN single point, 5 runs (11 atoms): from 9 s (144 k-points, light settings) to 27 s (432 k-points) on 4 vCPUs (AMD EPYC), summing to 89 s.", "r²SCAN relaxation (11 atoms, 192 k-points, 6 steps): 10 s on 16 vCPUs (Intel Xeon).", "r²SCAN single point with band energies, 2 runs (11 atoms, 192 k-points): 15 s (bands at 106 k-points) and 42 s (bands at 350 k-points) on 16 vCPUs (AMD EPYC).", "r²SCAN single point with band energies (11 atoms, 192 k-points, bands at 14 k-points): 15 s on 4 vCPUs (AMD EPYC).", "Together these used 25 vCPU-minutes."]}}